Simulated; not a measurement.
{"formula": "Li3Ce2AgS6", "space_group": "C2/m", "property": "refractive index and optical absorption", "method": {"name": "r²SCAN by independent particles, moved to HSE06's gap, without excitons, local fields, phonons or spin–orbit coupling", "program": "dft", "known_error": "In our tests on 54 crystals with direct gaps over 1.2 eV, it missed the refractive index measured below the gap by 3% on average, while Abbe numbers were about a quarter too high, and absorption near the edge was often only half the measured."}, "notes": ["The onsets share the error of HSE06's gap. In our three tests on gaps that end in an empty f level, HSE06 without spin–orbit coupling lay 0 to 1.1 eV above the measured optical gap.", "Coordinates of k are in the reciprocal axes of the conventional cell.", "The remaining notes are on the crystal's structure and ground state.", "r²SCAN leaves the 4f electron of trivalent Ce at the Fermi level, which can make an insulator a metal. A partly filled 4f shell has several states in r²SCAN, and a calculation can end in one that is up to 0.1 eV per atom above the lowest.", "r²SCAN puts Cu's and Ag's filled d levels too high, so such a compound's gap is typically 0.6 to 1.1 eV too narrow, and can close."], "caution": "Some of these results are doubtful; see the notes after them.", "structure": {"cell": {"a": 16.544, "b": 3.998, "c": 7.593, "beta": 104.33}, "sites": [["Li", "2a", 0, 0, 0], ["Li", "4i", 0.3377, 0, 0.678], ["Ag", "2c", 0, 0, 0.5], ["Ce", "4i", 0.3461, 0, 0.1936], ["S", "4i", 0.1687, 0, 0.0693], ["S", "4i", 0.1708, 0, 0.5767], ["S", "4i", 0.4943, 0, 0.7541]], "relaxed_in": "r²SCAN", "starting_structure": "a calculated one from the Alexandria database"}, "values": {"refractive_index_at_long_wavelengths": 2.86, "electronic_permittivity": 8.2, "refractive_index_at_589_nm": 2.33, "refractive_index_at_589_nm_by_polarisation": {"at 51° from a": 2.65, "along b": 2.0, "at 36° from c": 2.75}, "birefringence_at_long_wavelengths": 0.408, "birefringence_at_589_nm": 0.751, "abbe_number": null, "onset_of_direct_absorption_at_1_per_μm_eV": 1.26, "onset_above_band_gap_eV": 0.13, "onset_of_direct_absorption_at_10_per_μm_eV": 1.62, "direct_absorption_at_589_nm_per_μm": 38, "efficiency_of_an_ideal_solar_cell_0.5_μm_thick_by_direct_absorption_percent": 29.4}, "ground_state": {"method": "r²SCAN", "program": "dft", "energy_above_hull_meV_per_atom": 37, "magnetic_order": "none"}, "notes_on_the_results": {"notes": ["Every transition is moved up by 0.77 eV, which makes the least direct gap 1.14 eV, as in HSE06. That is also its band gap.", "The transition across r²SCAN's least direct gap, at the zone-boundary point k = (0.5, 0.5, 0), is forbidden or nearly so: its Kane energy 2|p|²/m is under 0.01 eV. No transition at that point up to 3.0 eV higher has a mean Kane energy of 1 eV.", "Some polarisation reaches 1 per μm at 1.24 eV, and at 1.35 eV all of them do, a spread of 0.11 eV. The first polarisation lies at 28° from c and the last along b, 90° apart.", "Up to 8 eV, the mean ε₂, smoothed by 0.1 eV, has peaks of 9.2 at 2.0 eV, 4.8 at 3.1 eV and 5.3 at 5.3 eV.", "Light of 589 nm lies above the direct gap, so the index there is the real part of a complex one, which we haven't tested and which can change fast with the wavelength. The mean index doesn't rise from 656 nm to 486, where it is 3.26 and 2.63, so it has no Abbe number.", "Sunlight (AM1.5G) offers 43.1 mA/cm² above the band gap of 1.14 eV, of which a film 500 nm thick on a mirror, with no reflection at its front, absorbs 38.0. With only the radiative loss of a perfect absorber with that gap, a film's efficiency would be 29.4%. That is as uncertain as the absorption near the edge.", "The shift exceeds the gap that it corrects, so the strength of the absorption near the edge is uncertain. r²SCAN misplaces the f levels of Ce, so the transitions from or to them are unreliable.", "Spin–orbit coupling, which is left out, narrows the least direct gap by 0.12 eV, and may move the onsets by as much.", "The remaining notes are on the crystal's structure and ground state.", "Its Ce comes out tetravalent, with no moment, which is doubtful in a compound without N, O, F or Cl: in our tests Ce was trivalent in all 30 such compounds that had a gap and a measured structure, though most of their formulas ask for that. So the real crystal, if it exists, may have moments on Ce, and then a narrower gap or none, whatever the method's usual error."]}, "run_times": {"this_property": ["HSE06 single point with band energies (12 atoms, 80 k-points, bands at 6 k-points): 4.4 min on 16 vCPUs (Intel Xeon).", "r²SCAN single point with independent-particle optics (12 atoms, 135 k-points, 115 bands, k·p interpolation between the k-points): 63 s on 4 vCPUs (AMD EPYC).", "r²SCAN single point with independent-particle optics (12 atoms, 135 k-points, 1 k-point for the optics, 40 empty bands): 21 s on 4 vCPUs (AMD EPYC).", "Together these used 75 vCPU-minutes."]}}